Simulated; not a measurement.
{"formula": "Sc2W3O12", "space_group": "Pbcn", "property": "surface energy and band edges", "of": {"face": "(0 1 0)", "termination": "4 O, with W at 1.01 Å and 2 W at 1.77 Å beneath it as cut"}, "method": {"name": "r²SCAN on a slab, with HSE06 for the band edges that are marked so", "program": "dft", "known_error": "In our tests on ten faces, ionisation energies were on average 0.4 eV off in HSE06 and 0.8 in r²SCAN, and up to 1.1 and 1.7 too low (MgO), and seven faces' affinities 0.3 and 0.4 eV off on average, and up to 0.9 and 1.2; the surface energy is untested."}, "notes": ["The band edges are the crystal's own, and leave out the face's states in the gap.", "The cut isn't flat, but goes round some atoms.", "The cut breaks 6.2 Sc–O (2.08 to 2.10 Å) bonds per nm², for the two new faces together.", "The slab is bare and stoichiometric. A learned potential (PET-OMat) chose its cut and starting positions, from which r²SCAN relaxed it, with its middle held. A reconstruction may have been missed.", "The values leave out spin–orbit coupling.", "The remaining notes are on the crystal's structure and ground state.", "In a wide-gap oxide of Ti, V, Nb, Ta, Mo or W, the gap in r²SCAN is typically 0 to 15% below the measured edge of absorption, by our tests."], "structure": {"cell": {"a": 13.365, "b": 9.621, "c": 9.718}, "sites": [["Sc", "8d", 0.119, 0.2493, 0.0342], ["W", "4c", 0, 0.9755, 0.25], ["W", "8d", 0.1444, 0.3959, 0.3809], ["O", "8d", 0.0275, 0.3216, 0.4247], ["O", "8d", 0.0604, 0.1301, 0.8742], ["O", "8d", 0.0904, 0.0828, 0.1689], ["O", "8d", 0.1397, 0.4219, 0.9081], ["O", "8d", 0.1692, 0.3634, 0.2044], ["O", "8d", 0.2392, 0.3212, 0.4853]], "relaxed_in": "r²SCAN", "starting_structure": "a measured one from the Crystallography Open Database", "slab": {"atoms": 204, "thickness_A": 28.9, "surface_cell": {"a": 9.72, "b": 13.36, "gamma": 90.0}}}, "values": {"surface_energy_J_per_m2": 0.65, "ionisation_energy_eV": 10.11, "electron_affinity_eV": 5.5, "ionisation_energy_hse06_eV": 10.96, "electron_affinity_hse06_eV": 5.2, "gap_at_face_eV": 2.39, "filled_surface_states_above_valence_top_eV": 2.22, "tensile_surface_stress_averaged_over_directions_N_per_m": 0.0, "outer_atoms_move_out_from_slab_middle_A": {"O": {"least": -0.08, "greatest": 0.03}}}, "ground_state": {"method": "r²SCAN", "program": "dft", "energy_above_hull_meV_per_atom": 0, "magnetic_order": "none"}, "run_times": {"this_property": ["The learned potential PET-OMat, first guess at the structure, which DFT may not use (68 atoms): 20 s on 4 vCPUs (AMD EPYC).", "The learned potential PET-OMat, screening and relaxations of candidate slabs, 6 runs: from 10 s (at most 128 atoms) to 17 min (at most 200 atoms, 8 faces) on 16 vCPUs (Intel Xeon), summing to 35 min.", "r²SCAN relaxation in a fixed cell, 5 runs (4 k-points, cell with vacuum): from 54 s (68 atoms, 8 steps) to 7.8 min (204 atoms, 8 steps) on 16 vCPUs (AMD EPYC), summing to 18 min.", "r²SCAN single point, 10 runs: from 19 s (68 atoms, 18 k-points) to 3.1 min (204 atoms, 6 k-points, cell with vacuum) on 16 vCPUs (AMD EPYC), summing to 12 min.", "r²SCAN single point with band energies, 3 runs: from 13 s (68 atoms, 8 k-points, bands at 1 k-point) to 6.2 min (204 atoms, 6 k-points, bands at 14 k-points, cell with vacuum) on 16 vCPUs (AMD EPYC), summing to 11 min.", "r²SCAN single point with band energies (68 atoms, 4 k-points, bands at 1 k-point): 38 s on 4 vCPUs (AMD EPYC).", "HSE06 single point with band energies (68 atoms, 4 k-points, bands at 3 k-points): 47 s on 32 vCPUs (AMD EPYC).", "HSE06 single point (68 atoms, 4 k-points, cell with vacuum): 68 min on 16 vCPUs (AMD EPYC).", "HSE06 single point (136 atoms, 2 k-points, cell with vacuum): 2.5 h on 32 vCPUs (Intel Xeon).", "Together these used 119 vCPU-hours.", "These runs were for 3 cuts of its faces together."]}}